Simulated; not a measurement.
{"formula": "Nb2B", "space_group": "I4/mcm", "property": "optical response and colour of a metal", "method": {"name": "r²SCAN", "program": "dft", "known_error": "In our tests on 21 metals, its reflectance near 633 nm missed the measured one by 4 percentage points in the median, but by 19 to 28 in copper, TiN and AuAl₂, and in an earlier test by 38 in VN."}, "notes": ["The spectrum is that of independent particles, without local fields or spin–orbit coupling. The free electrons' damping isn't calculated, but taken as 0.1 eV. The transitions between bands are smeared by 0.1 eV, and their lifetimes, which would smooth peaks and dips, are left out.", "A reflectance is a flat surface's at normal incidence, and the colour is that of its mirror reflection in daylight. They and ε are means over polarisations. The film is free-standing and has that mean ε, and the sunlight is AM1.5G. The sphere is far smaller than the wavelength, and a value for a range is a mean over photon energy.", "The lowest plasmon is taken as the first energy at which ε₁ rises through zero with an ε₂ under 2, or under 5 if that zero is sharp. The strongest peak of energy loss can lie far higher. Over 8 eV ε₁ often grazes zero, so the plasmon can be many eV wide, and another zero could have counted. Its energy hasn't been tested against measurement."], "structure": {"cell": {"a": 5.797, "c": 4.906}, "sites": [["Nb", "8h", 0.1671, 0.6671, 0], ["B", "4a", 0, 0, 0.25]], "relaxed_in": "r²SCAN", "starting_structure": "a calculated one from the Alexandria database"}, "values": {"unscreened_plasma_energy_of_free_electrons_eV": 4.54, "least_unscreened_plasma_energy_over_polarisations_eV": 4.07, "polarisation_of_plasmon_and_onset": "along c", "lowest_plasmon_eV": 21.67, "interband_onset_eV": null, "reflectance_percent": {"450 nm": 54, "550 nm": 57, "633 nm": 57, "650 nm": 58}, "permittivity_at_633_nm": {"ε1": 4.6, "ε2": 28}, "interband_ε2": {"0.5 eV": 43, "0.75 eV": 44, "1 eV": 41, "1.25 eV": 34, "1.5 eV": 31, "2 eV": 28, "3 eV": 19, "5 eV": 12}, "colour_CIELAB": {"L*": 80, "a*": -1, "b*": 3, "C*": 3}, "sunlight_absorbed_by_an_opaque_piece_percent": 40, "daylight_through_a_10_nm_film_percent": 16, "width_of_hyperbolic_range_eV": 0.0, "absorption_of_a_small_sphere_in_water_um2_per_um3": {"400 to 700 nm": 11, "700 to 1350 nm": 3.7}, "mean_interband_ε2_from_800_to_2500_nm": 39}, "ground_state": {"method": "r²SCAN", "program": "dft", "energy_above_hull_meV_per_atom": 91, "magnetic_order": "none"}, "notes_on_the_results": {"notes": ["The free electrons' plasma energy is 4.54 eV (4.1 across c and 5.4 along c). The plasmon is given for light polarised along c, where the crystal conducts best. That polarisation's ε₁ first rises through zero at 2.31 eV, but with an ε₂ of 18 that is too damped to count as a plasmon. The lowest zero that is sharp, or has little loss, is the plasmon at 21.67 eV.", "For light polarised along c, the ε₂ of the transitions between bands is already over 1 at 0.3 eV, the lowest energy that is looked at, so no onset is given. A clear window, in which it stays under 1 just above the plasmon, is looked for only where the plasmon lies under 5 eV.", "At 633 nm, by axis, ε is 8.4 + 32i across c and −3.0 + 19i along c.", "The absorption of a small sphere of it in water has no strong, clear peak between 0.5 and 5 eV, but rises to 41 μm² per μm³ by 5 eV. The sphere's plasmon needs ε₁ near −3.5 and a small ε₂.", "From 0.64 eV to 2.31 eV, ε₁ is negative for one polarisation and positive for another, and that is the widest of several such stretches. But to count as hyperbolic it has to be larger in size than ε₂ in both, and no such range is 0.05 eV wide. Within that stretch it comes nearest at 1.24 eV, where ε is 15 + 33i across c and −23 + 40i along c."]}, "run_times": {"this_property": ["r²SCAN single point with independent-particle optics (6 atoms, 9×9×9 k-mesh, 47 empty bands): 2.4 min on 4 vCPUs (AMD EPYC)."]}}